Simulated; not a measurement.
{"formula": "NaTcCl4", "space_group": "P-1", "property": "relaxed structure and formation energy", "method": {"name": "r²SCAN+rVV10", "program": "dft", "known_error": "On layered crystals in our tests, it missed measured formation enthalpies by 0.08 eV per atom and volumes by 1.9% on average. Its competing phases and elements may have used any of our builds. Put on one zero, their energies agreed within 0.13 meV per atom in nine of ten, but about one magnetic run in fifty ended in another state."}, "notes": ["The hull is built from a list of measured and predicted phases of these elements, in the same method. Most of those were relaxed by a learned potential and then loosely by DFT, which in a few left the potential's cell as it was.", "In our tests the cohesive energies of 22 transition metals missed by 0.4 eV per atom on average, and a compound carries its elements' errors in proportion.", "The density takes Tc's mass number as 98.", "A label such as Cl1 counts that element's sites, in the structure's order.", "The formation energy is relative to bcc Na, hcp Tc and Cl₂ molecules.", "Our list of phases has no other structure of this formula, so none was compared.", "Technetium has no stable isotope, so this crystal is radioactive.", "Without a U, the gap in r²SCAN+rVV10 of a compound with moments on an open d shell can be several times too narrow.", "r²SCAN+rVV10 can choose the wrong magnetic order, or give one to a crystal that really has none."], "caution": "Some of these results are doubtful; see the notes after them.", "structure": {"cell": {"a": 7.585, "b": 7.054, "c": 7.891, "alpha": 77.41, "beta": 49.21, "gamma": 62.13}, "sites": [["Na", "2i", 0.0358, 0.2334, 0.494], ["Tc", "2i", 0.4962, 0.6544, 0.5035], ["Cl", "2i", 0.0577, 0.8855, 0.7656], ["Cl", "2i", 0.068, 0.4174, 0.7547], ["Cl", "2i", 0.4616, 0.8194, 0.2303], ["Cl", "2i", 0.4733, 0.3509, 0.2209]], "relaxed_in": "r²SCAN+rVV10", "before_relaxation": {"source": "a calculated one from the Alexandria database", "space_group": "P-1", "cell": {"a": 7.534, "b": 7.555, "c": 7.813, "alpha": 85.05, "beta": 64.41, "gamma": 64.09}, "sites": [["Na", "2i", 0.0486, 0.2473, 0.4547], ["Tc", "2i", 0.4819, 0.646, 0.5288], ["Cl", "2i", 0.1346, 0.8018, 0.7822], ["Cl", "2i", 0.1875, 0.3565, 0.6995], ["Cl", "2i", 0.325, 0.8345, 0.3294], ["Cl", "2i", 0.3733, 0.3925, 0.2518]]}}, "values": {"formation_energy_eV_per_atom": -1.359, "energy_above_hull_meV_per_atom": 45, "cohesive_energy_eV_per_atom": 3.53, "band_gap_eV": 1.66, "gap_is_direct": false, "least_direct_gap_eV": 1.76, "density_g_per_cm3": 3.11, "volume_Å3_per_atom": 23.35, "magnetic_order": "antiferromagnetic", "kind_of_order_is_decided_in_this_method": true, "net_moment_μB_per_formula_unit": 0.0, "dimensions_of_bonding": 2, "is_polar": false, "nearest_neighbours_Å": {"Tc–Tc": 2.16, "Tc–Cl": 2.32, "Na–Cl": 2.84}, "neighbours": {"Na": "8 Cl at 2.84 to 3.08 Å [NaCl₈ cube]", "Tc": "1 Tc at 2.16 Å and 4 Cl (1 at 2.32 and 3 at 2.33 Å) [TcCl₄, all to one side, with angles of 86, 87, 88 and 152°]", "Cl1": "1 Tc at 2.33 Å and 2 Na at 2.90 and 2.93 Å", "Cl2": "1 Tc at 2.33 Å and 2 Na at 2.84 and 2.94 Å", "Cl3": "1 Tc at 2.33 Å and 2 Na at 2.89 and 3.06 Å", "Cl4": "1 Tc at 2.32 Å and 2 Na at 2.97 and 3.08 Å"}, "shortest_distances_of_other_pairs_Å": {"Na–Na": 3.55, "Na–Tc": 3.72}, "lowest_mixture_of_other_formulas": [{"formula": "Na2TcCl6", "space_group": "P2_1/c", "share_of_atoms": 0.72, "formation_energy_eV_per_atom": -1.577, "structure_is_from": "Alexandria"}, {"formula": "NaTc12Cl25", "space_group": "P-1", "share_of_atoms": 0.253, "formation_energy_eV_per_atom": -0.959, "structure_is_by_analogy": true}, {"formula": "TcCl3", "space_group": "R-3m", "share_of_atoms": 0.027, "formation_energy_eV_per_atom": -0.983, "structure_is_from": "the Materials Project"}], "energy_above_that_mixture_meV_per_atom": 45}, "notes_on_the_results": {"notes": ["DFT reaches this structure both by itself and after a learned potential has taken the relaxation's first steps. No distortion of lower symmetry was looked for, except any that an order of spins or orbitals brings, so the crystal may be unstable against one.", "The crystal's relaxation moved far from the starting structure.", "Through its 8 Cl, Na shares faces with 2 Na, and edges with 4 Tc. Through its 4 Cl, Tc shares edges with 4 Na.", "The strongest bonds, judged by their lengths, form layers, and the shortest contact between those is Cl–Cl at 3.53 Å.", "The band gap is indirect, from a point near k = (0.4, 0.01, −0.08) to the zone-boundary point k = (0.5, 0, 0.5). The least direct gap lies at the zone-boundary point k = (0.5, 0, 0). Here k is in the reciprocal axes of the conventional cell."]}, "run_times": {"relaxation_and_ground_state": ["The learned potential PET-MAD, first guess at the structure, which DFT may not use (12 atoms): 17 s on 4 vCPUs (AMD EPYC).", "r²SCAN+rVV10 single point, 31 runs (spin-polarised): from 4 s (12 atoms, 36 k-points) to 42 s (12 atoms, 192 k-points) on 16 vCPUs, summing to 7.2 min.", "r²SCAN+rVV10 single point (12 atoms, 48 k-points, light settings): 12 s on 4 vCPUs (Intel Xeon).", "r²SCAN+rVV10 relaxation, 10 runs (12 atoms): from 10 s (64 k-points, 7 steps) to 1.9 min (64 k-points, spin-polarised, 23 steps) on 16 vCPUs (Intel Xeon), summing to 5.7 min.", "r²SCAN+rVV10 single point with band energies, 2 runs (12 atoms, 150 k-points, spin-polarised): 48 s (bands at 44 k-points) and 77 s (bands at 156 k-points) on 16 vCPUs (Intel Xeon).", "Together these used 4.0 vCPU-hours."]}}